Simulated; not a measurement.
{"formula": "Ba8BiSb3I4", "space_group": "R-3m", "property": "Bader charges", "method": {"name": "r²SCAN+rVV10, with Bader's analysis of the density", "program": "our DFT code", "known_error": "In our tests on over 100 crystals, our DFT code's and VASP's mean charges of an element differed by 0.01 e in the median, and by about 0.3 e at most, in perchlorates, where our DFT code's match a calculation with all the electrons."}, "notes": ["A Bader charge is not an oxidation state: in a salt it's usually smaller, and in an alloy it also counts how the atoms share the space.", "Our own script averages the atoms' charges, and gives any maximum of the density on a bond between two like atoms of a non-metal or metalloid to those atoms.", "The values leave out spin–orbit coupling.", "The remaining notes are on the crystal's structure and ground state.", "The ground state's two gaps alone don't show whether spin–orbit coupling has inverted the bands.", "Without spin–orbit coupling, the gap in r²SCAN+rVV10 of a compound of Pb, Bi or Po can be far wider than the real one, as it is in PbTe and Bi₂Te₃.", "With spin–orbit coupling a gap in r²SCAN+rVV10 is usually too narrow, unless the bands are inverted, so it needn't be nearer the real one than the gap without."], "values": {"mean_charges_e": {"Ba": 1.34, "Bi": -1.8, "Sb": -1.86, "I": -0.85}, "mean_basin_volumes_Å3": {"Ba": 31.6, "Bi": 61.8, "Sb": 60.1, "I": 58.0}}, "structure": {"cell": {"a": 10.129, "c": 24.539}, "sites": [["Ba", "6c", 0, 0, 0.2603], ["Ba", "18h", 0.1656, 0.8344, 0.5933], ["Bi", "3a", 0, 0, 0], ["Sb", "9e", 0.5, 0, 0], ["I", "3b", 0, 0, 0.5], ["I", "9d", 0.5, 0, 0.5]], "relaxed_in": "r²SCAN+rVV10", "starting_structure": "a calculated one from the Alexandria database"}, "ground_state": {"method": "r²SCAN+rVV10", "program": "our DFT code", "energy_above_hull_meV_per_atom": 0, "magnetic_order": "none"}, "run_times": {"this_property": ["Our DFT code, r²SCAN+rVV10 single point with Bader charges (16 atoms, 4×4×4 k-mesh): 22 s on 16 vCPUs (Intel Xeon)."]}}